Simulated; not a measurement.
{"material": "amorphous SiO₂/largely crystalline HfO₂ with an oxide layer of 75% Nd and 25% Mo", "family": "dipole layers between amorphous silica and largely crystalline hafnia", "design": {"dopant": "Nd", "codopant": "Mo", "share": 25}, "added_cations_1e14_per_cm2": {"Mo": 1.81, "Nd": 5.44}, "method": "Learned potentials made this structure. NEP89 quenched the two films, and PET-MAD relaxed them, and then, with every mass set to 25 u, melted the middle of the stack at 5000 K, held it at 3200 K for 4.5 ps, cooled it to 1400 K in 9 ps and then to 100 K, and relaxed it. r²SCAN in our DFT code at 500 eV (PAW, Γ point, dipole correction) then relaxed it for up to 12 steps, towards 0.12 eV/Å. Atoms tagged 0 stayed where the potentials put them, and those tagged 2 moved as one body. The undoped stacks' and crystalline oxides' values were calculated beforehand in our DFT code, with the same PAW files. A threshold shift is the vacuum step of a blank, which is the same stack with a layer of HfO₂, less this stack's. The learned potential is poor for open 4f shells, so it melted La in place of Nd, and only the DFT relaxation tells the two apart. There Nd is trivalent, with its 4f electrons held in the core, so their levels are left out of the gap.", "check_against_measurements": "This method missed its check: for six elements, differences between mean shifts were 0.32 V off, where 0.25 was allowed and predicting no change gives 0.44. That supports a large change's direction, and not its size. The other quantities are unchecked. No measured shift was compared for Mo. No measured shift was compared for Nd.", "limits": "There is no silicon channel, gate metal or fixed charge, and the layer was put at the interface by hand. The potentials have no explicit long-range electrostatics. PET-MAD's energies favour large dipoles more than r²SCAN's do, so it probably exaggerates differences between layers. The slab's free faces can set its gap. The melt's height is fixed by an assumed volume for each oxide, which the added thickness mostly repeats.", "note": "This is one small glass. Its step scatters from glass to glass by 0.6 to 1.2 V, depending on the layer, so only the mean of many is a prediction. A state's shares are as our DFT code divides it among the atoms, and another division would give other shares.", "caution": "Some of these results are doubtful; see the notes after them.", "zero_of_the_shifts": "The blank only adds HfO₂ to HfO₂, which should shift nothing, yet its vacuum step lies 0.26 ± 0.05 V from that of the stack with no layer, for an unknown cause. So the zero of these shifts is unsure by about that much, and those from the blank were mostly more negative than the measured ones.", "threshold_shift_of_all_cells_V": {"mean": -0.444, "standard_error": 0.076, "cells": 126, "mean_from_the_stack_with_no_layer": -0.181}, "r2SCAN": {"vacuum_step_hafnia_less_silica_eV": -2.156, "slab_gap_eV": 2.796, "highest_filled_state_shares": {"O": 0.95, "Si": 0.04, "Hf": 0.0, "Mo": 0.0, "Nd": 0.01}, "lowest_empty_state_shares": {"O": 0.4, "Si": 0.0, "Hf": 0.03, "Mo": 0.55, "Nd": 0.02}, "threshold_shift_V": 0.866, "largest_force_left_eV_per_angstrom": 0.24, "dopants": {"Mo": {"effective_coordination_number": 3.96, "oxygen_bond_angstrom": 1.79, "share_of_its_oxygens_on_Si": 0.0, "share_of_its_oxygens_on_Hf": 0.38}, "Nd": {"effective_coordination_number": 5.79, "oxygen_bond_angstrom": 2.396, "share_of_its_oxygens_on_Si": 0.43, "share_of_its_oxygens_on_Hf": 0.43}}, "Si_O_Si_bridges": 44, "oxygens_on_one_Si": 9, "O_O_bonds": 0}, "structure_from_the_learned_potentials": {"cell_angstrom": [10.5, 10.5, 30.0], "elements": "O O O Si O Si Si Si Si O O O Si O O Si O O Si O Si O O Si O Si O Si O Si O O O O O Si O O Si O Si O O O O O O Si O O O O O O O Si O Si Si Si Si O Si O O O O O Si O O O O Hf O Hf Hf O O O O O O O O O Hf Hf O O O Hf O Hf O O O O Hf O Hf O O O Hf O Hf Hf O O O O Hf Hf Hf O Hf Hf O Hf O O O Hf Hf Hf O O O Hf O Hf O O O O O O O O Hf O O O O Mo O O O Nd Nd Mo O O Nd O O O O Nd Nd Nd O O O O O", "tags": "10100111100101111100001100001000111111010101001000010001111010110101010022122122122221112121112222212211211121221221111211112212122111212111122211111111111111111111111", "positions_angstrom": [[2.787, 5.143, 10.307], [8.64, 5.703, 7.726], [2.378, 9.8, 9.305], [5.654, 4.928, 6.916], [6.681, 10.021, 9.026], [6.159, 1.047, 9.323], [0.111, 3.091, 13.636], [2.669, 6.18, 11.528], [1.504, 4.76, 9.404], [6.353, 4.644, 8.363], [8.553, 8.902, 7.608], [0.456, 2.144, 12.371], [1.719, 0.686, 8.707], [4.609, 9.986, 14.251], [5.548, 6.097, 10.689], [8.536, 8.164, 11.687], [4.782, 1.066, 10.25], [1.599, 10.28, 12.125], [2.967, 1.622, 6.138], [2.766, 3.223, 5.827], [8.082, 9.222, 9.105], [2.188, 3.916, 8.196], [7.303, 7.695, 9.298], [1.63, 1.289, 11.642], [8.873, 7.211, 5.579], [7.969, 4.474, 8.573], [9.904, 9.843, 5.567], [2.728, 4.519, 6.781], [9.819, 4.383, 12.866], [0.227, 0.651, 6.108], [0.451, 7.987, 6.949], [4.494, 1.259, 5.645], [7.165, 0.462, 14.655], [9.013, 9.216, 10.437], [8.228, 4.441, 10.148], [3.151, 8.392, 9.494], [1.404, 1.547, 10.035], [6.892, 8.107, 11.703], [8.563, 2.838, 6.185], [3.065, 1.972, 12.095], [8.208, 5.837, 6.155], [7.272, 1.786, 10.18], [2.876, 1.287, 7.732], [1.197, 6.119, 12.238], [8.455, 3.114, 7.799], [5.592, 3.574, 6.051], [9.539, 2.368, 14.612], [9.53, 8.482, 6.395], [0.432, 0.506, 7.724], [6.58, 5.996, 6.108], [1.726, 0.815, 5.446], [2.634, 7.69, 10.916], [4.114, 5.325, 7.042], [0.811, 6.047, 8.735], [7.326, 1.817, 5.77], [6.082, 7.584, 10.335], [1.71, 6.6, 14.794], [4.591, 1.999, 11.556], [5.243, 5.049, 11.886], [1.43, 6.865, 7.483], [5.621, 0.737, 14.228], [1.761, 5.754, 6.332], [10.307, 5.412, 11.67], [0.348, 4.39, 10.493], [8.563, 4.352, 5.5], [3.834, 5.671, 12.56], [5.712, 1.647, 7.884], [4.755, 8.386, 9.766], [5.797, 2.002, 6.313], [9.311, 6.686, 11.478], [2.737, 7.598, 8.113], [9.898, 2.016, 5.804], [8.164, 3.185, 22.741], [9.637, 10.184, 24.125], [0.369, 10.27, 15.031], [9.639, 3.184, 24.125], [1.8, 8.434, 23.022], [6.815, 8.354, 20.863], [0.433, 4.932, 24.493], [2.913, 6.684, 22.738], [4.309, 1.286, 20.382], [5.634, 6.686, 22.544], [8.492, 1.435, 24.554], [3.241, 4.934, 24.552], [8.162, 6.687, 22.742], [6.393, 4.747, 12.931], [0.131, 3.231, 20.462], [0.006, 6.813, 20.351], [0.432, 8.434, 24.496], [9.076, 6.603, 18.804], [5.633, 10.184, 22.544], [5.631, 10.15, 20.426], [8.885, 1.334, 17.163], [8.023, 8.375, 18.45], [0.386, 3.183, 22.537], [5.681, 1.434, 24.501], [2.915, 3.184, 22.737], [8.492, 8.436, 24.554], [4.387, 3.183, 24.128], [3.968, 3.266, 18.82], [7.05, 1.435, 23.029], [3.24, 1.435, 24.551], [1.071, 8.073, 16.896], [1.378, 8.444, 20.872], [7.052, 4.935, 23.028], [4.103, 6.484, 18.719], [5.382, 6.743, 20.477], [0.244, 10.276, 20.462], [0.384, 10.183, 22.538], [1.53, 4.851, 20.912], [0.384, 6.684, 22.539], [8.493, 4.937, 24.553], [7.976, 1.627, 18.98], [7.048, 8.435, 23.031], [1.802, 4.932, 23.022], [1.542, 1.53, 20.881], [8.017, 4.96, 19.33], [2.797, 1.521, 18.918], [9.478, 1.375, 20.302], [4.384, 10.184, 24.128], [5.294, 5.451, 16.163], [6.502, 8.001, 16.825], [1.391, 3.246, 18.898], [2.753, 4.872, 19.252], [1.801, 1.434, 23.022], [9.638, 6.684, 24.125], [1.33, 6.427, 18.911], [5.682, 4.933, 24.498], [2.399, 1.984, 16.799], [4.385, 6.683, 24.128], [5.636, 3.183, 22.543], [8.96, 0.12, 15.557], [6.774, 4.976, 20.905], [1.289, 0.029, 18.808], [3.24, 8.434, 24.55], [4.364, 8.548, 20.354], [0.432, 1.435, 24.493], [6.798, 1.482, 20.853], [3.836, 10.478, 18.077], [10.239, 5.443, 16.461], [5.32, 3.14, 20.406], [2.912, 10.184, 22.738], [8.161, 10.185, 22.741], [5.68, 8.434, 24.503], [1.38, 3.522, 14.541], [1.232, 6.371, 16.45], [6.561, 6.54, 18.768], [9.484, 5.003, 20.739], [4.796, 1.778, 15.234], [3.604, 3.684, 15.348], [0.839, 8.68, 13.408], [5.182, 6.891, 17.127], [9.514, 8.762, 19.892], [4.987, 3.546, 11.216], [7.734, 3.108, 11.901], [5.64, 1.543, 12.748], [9.14, 8.758, 13.051], [2.469, 5.062, 17.027], [8.819, 9.131, 16.861], [0.186, 2.971, 16.753], [2.624, 8.536, 18.782], [3.092, 10.45, 15.841], [4.25, 4.958, 20.693], [3.825, 7.889, 16.567], [7.039, 10.228, 18.901], [6.73, 3.252, 18.909], [9.253, 3.408, 18.788]]}, "structure_after_r2SCAN": {"cell_angstrom": [10.5, 10.5, 30.0], "elements": "O O O Si O Si Si Si Si O O O Si O O Si O O Si O Si O O Si O Si O Si O Si O O O O O Si O O Si O Si O O O O O O Si O O O O O O O Si O Si Si Si Si O Si O O O O O Si O O O O Hf O Hf Hf O O O O O O O O O Hf Hf O O O Hf O Hf O O O O Hf O Hf O O O Hf O Hf Hf O O O O Hf Hf Hf O Hf Hf O Hf O O O Hf Hf Hf O O O Hf O Hf O O O O O O O O Hf O O O O Mo O O O Nd Nd Mo O O Nd O O O O Nd Nd Nd O O O O O", "tags": "10100111100101111100001100001000111111010101001000010001111010110101010022122122122221112121112222212211211121221221111211112212122111212111122211111111111111111111111", "positions_angstrom": [[2.679, 5.121, 10.31], [8.64, 5.703, 7.726], [2.315, 9.799, 9.321], [5.654, 4.928, 6.916], [6.681, 10.021, 9.026], [6.137, 1.053, 9.321], [-0.088, 3.32, 13.327], [2.322, 6.176, 11.471], [1.444, 4.709, 9.364], [6.353, 4.644, 8.363], [8.553, 8.902, 7.608], [0.35, 2.199, 12.269], [1.719, 0.686, 8.707], [4.498, 10.418, 14.279], [5.464, 6.227, 10.816], [8.435, 8.264, 11.651], [4.691, 1.112, 10.151], [1.688, 10.425, 12.186], [2.967, 1.622, 6.138], [2.766, 3.223, 5.827], [8.082, 9.222, 9.105], [2.188, 3.916, 8.196], [7.245, 7.717, 9.327], [1.574, 1.389, 11.593], [8.873, 7.211, 5.579], [7.969, 4.474, 8.573], [9.904, 9.843, 5.567], [2.728, 4.519, 6.781], [9.455, 4.391, 12.503], [0.227, 0.651, 6.108], [0.451, 7.987, 6.949], [4.494, 1.259, 5.645], [6.983, 1.123, 14.496], [8.994, 9.302, 10.424], [8.314, 4.61, 10.181], [3.081, 8.391, 9.51], [1.35, 1.568, 9.992], [6.786, 8.328, 11.686], [8.563, 2.838, 6.185], [2.96, 2.205, 11.955], [8.208, 5.837, 6.155], [7.178, 1.884, 10.203], [2.876, 1.287, 7.732], [0.784, 6.041, 11.882], [8.455, 3.114, 7.799], [5.592, 3.574, 6.051], [9.297, 2.704, 14.339], [9.53, 8.482, 6.395], [0.432, 0.506, 7.724], [6.58, 5.996, 6.108], [1.726, 0.815, 5.446], [2.523, 7.681, 10.901], [4.114, 5.325, 7.042], [0.811, 6.047, 8.735], [7.326, 1.817, 5.77], [6.009, 7.695, 10.364], [1.512, 6.881, 14.369], [4.456, 2.152, 11.35], [4.963, 5.114, 11.85], [1.43, 6.865, 7.483], [5.408, 1.217, 14.123], [1.761, 5.754, 6.332], [9.815, 5.336, 11.172], [0.2, 4.23, 10.246], [8.563, 4.352, 5.5], [3.505, 5.642, 12.55], [5.712, 1.647, 7.884], [4.679, 8.456, 9.781], [5.797, 2.002, 6.313], [9.01, 6.772, 11.332], [2.737, 7.598, 8.113], [9.898, 2.016, 5.804], [7.73, 3.932, 22.196], [9.203, 10.931, 23.58], [0.277, 10.868, 14.835], [9.205, 3.931, 23.58], [1.366, 9.181, 22.477], [6.385, 9.085, 20.24], [-0.001, 5.679, 23.948], [2.479, 7.431, 22.192], [3.893, 2.104, 20.041], [5.2, 7.433, 21.999], [8.058, 2.182, 24.009], [2.807, 5.681, 24.007], [7.728, 7.434, 22.196], [5.924, 4.693, 13.048], [-0.308, 3.953, 19.937], [-0.371, 7.488, 19.815], [-0.002, 9.182, 23.951], [8.687, 7.318, 18.32], [5.199, 10.931, 21.999], [5.064, 10.918, 19.761], [8.758, 1.923, 16.865], [7.56, 9.066, 18.078], [-0.048, 3.93, 21.992], [5.247, 2.181, 23.956], [2.481, 3.931, 22.192], [8.058, 9.183, 24.009], [3.953, 3.93, 23.582], [3.594, 3.969, 18.373], [6.616, 2.182, 22.484], [2.806, 2.182, 24.006], [0.713, 8.6, 16.168], [0.984, 9.142, 20.317], [6.618, 5.682, 22.482], [3.699, 7.216, 18.207], [4.969, 7.48, 19.941], [-0.159, 10.967, 19.917], [-0.05, 10.93, 21.993], [1.08, 5.665, 20.367], [-0.05, 7.432, 21.994], [8.059, 5.684, 24.008], [7.586, 2.328, 18.495], [6.614, 9.183, 22.486], [1.368, 5.68, 22.477], [1.132, 2.229, 20.357], [7.628, 5.668, 18.785], [2.43, 2.222, 18.548], [9.089, 2.09, 19.818], [3.95, 10.931, 23.583], [4.826, 6.251, 15.589], [6.104, 8.754, 16.341], [1.024, 3.95, 18.46], [2.39, 5.579, 18.767], [1.367, 2.182, 22.476], [9.204, 7.432, 23.58], [0.953, 7.131, 18.297], [5.248, 5.681, 23.953], [2.126, 2.613, 16.493], [3.951, 7.43, 23.583], [5.202, 3.93, 21.998], [8.821, 0.704, 15.292], [6.37, 5.702, 20.36], [0.963, 0.672, 18.289], [2.806, 9.181, 24.005], [3.894, 9.228, 19.894], [-0.002, 2.182, 23.948], [6.39, 2.226, 20.307], [3.637, 11.126, 17.947], [9.924, 5.908, 16.0], [4.968, 3.899, 19.891], [2.478, 10.932, 22.193], [7.727, 10.932, 22.196], [5.246, 9.181, 23.958], [1.119, 3.907, 14.219], [0.909, 6.846, 16.015], [6.148, 7.226, 18.216], [9.058, 5.713, 20.232], [4.473, 2.37, 14.894], [3.358, 4.358, 14.877], [0.643, 9.002, 13.512], [4.779, 7.655, 16.609], [9.094, 9.458, 19.467], [4.897, 3.687, 10.996], [7.421, 3.184, 11.999], [5.495, 1.737, 12.544], [9.031, 8.878, 13.01], [2.175, 5.584, 16.609], [8.532, 9.727, 16.558], [-0.059, 3.551, 16.358], [2.226, 9.204, 18.292], [2.771, 11.157, 15.5], [3.841, 5.703, 20.209], [3.396, 8.701, 16.156], [6.614, 10.988, 18.368], [6.352, 3.97, 18.355], [8.879, 4.126, 18.275]]}, "notes_on_the_results": {"known_limit": "Where our DFT code holds a lanthanide's 4f shell in the core, it uses pslibrary's PAW files with an added f projector. That projector was set by agreement with VASP, so a repeat in VASP isn't wholly independent. "}, "run_times": ["melt and quench of 2 cells with the learned potential PET-MAD, 64 runs (167 atoms): 3,159 to 6,174 s each on 4 vCPUs (AMD EPYC).", "r²SCAN relaxation in our DFT code, 128 runs (167 atoms): 173 to 892 s each on 16 vCPUs (AMD EPYC, Intel Xeon).", "HSE06 single point in our DFT code, 4 runs (167 atoms): 528 to 905 s each on 16 vCPUs (AMD EPYC)."]}